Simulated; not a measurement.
{"material": "amorphous SiO₂/largely crystalline HfO₂ with an oxide layer of 75% Ge and 25% B", "family": "dipole layers between amorphous silica and largely crystalline hafnia", "design": {"dopant": "Ge", "codopant": "B", "share": 25}, "added_cations_1e14_per_cm2": {"B": 1.81, "Ge": 5.44}, "method": "Learned potentials made this structure. NEP89 quenched the two films, and PET-MAD relaxed them, and then, with every mass set to 25 u, melted the middle of the stack at 5000 K, held it at 3200 K for 4.5 ps, cooled it to 1400 K in 9 ps and then to 100 K, and relaxed it. r²SCAN at 500 eV (PAW, Γ point, dipole correction) then relaxed it for up to 12 steps, towards 0.12 eV/Å. Atoms tagged 0 stayed where the potentials put them, and those tagged 2 moved as one body. The undoped stacks' and crystalline oxides' values were calculated beforehand in the DFT code, with the same PAW files. A threshold shift is the vacuum step of a blank, which is the same stack with a layer of HfO₂, less this stack's.", "check_against_measurements": "This method missed its check: for six elements, differences between mean shifts were 0.32 V off, where 0.25 was allowed and predicting no change gives 0.44. That supports a large change's direction, and not its size. The other quantities are unchecked. No measured shift was compared for B. No measured shift was compared for Ge.", "limits": "There is no silicon channel, gate metal or fixed charge, and the layer was put at the interface by hand. The potentials have no explicit long-range electrostatics. PET-MAD's energies favour large dipoles more than r²SCAN's do, so it probably exaggerates differences between layers. The slab's free faces can set its gap. The melt's height is fixed by an assumed volume for each oxide, which the added thickness mostly repeats.", "note": "This is one small glass. Its step scatters from glass to glass by 0.6 to 1.2 V, depending on the layer, so only the mean of many is a prediction. A state's shares are as the DFT code divides it among the atoms, and another division would give other shares.", "zero_of_the_shifts": "The blank only adds HfO₂ to HfO₂, which should shift nothing, yet its vacuum step lies 0.26 ± 0.05 V from that of the stack with no layer, for an unknown cause. So the zero of these shifts is unsure by about that much, and those from the blank were mostly more negative than the measured ones. This layer's mean shift is negative from the blank and positive from the stack with no layer, so the calculation doesn't show which way it moves a threshold.", "threshold_shift_of_all_cells_V": {"mean": -0.161, "standard_error": 0.087, "cells": 124, "mean_from_the_stack_with_no_layer": 0.099}, "r2SCAN": {"vacuum_step_hafnia_less_silica_eV": -1.175, "slab_gap_eV": 3.585, "highest_filled_state_shares": {"O": 0.94, "Si": 0.0, "Hf": 0.05, "B": 0.0, "Ge": 0.01}, "lowest_empty_state_shares": {"O": 0.57, "Si": 0.05, "Hf": 0.07, "B": 0.0, "Ge": 0.31}, "threshold_shift_V": -0.35, "largest_force_left_eV_per_angstrom": 0.117, "dopants": {"B": {"effective_coordination_number": 3.46, "oxygen_bond_angstrom": 1.44, "share_of_its_oxygens_on_Si": 0.29, "share_of_its_oxygens_on_Hf": 0.57}, "Ge": {"effective_coordination_number": 4.13, "oxygen_bond_angstrom": 1.778, "share_of_its_oxygens_on_Si": 0.3, "share_of_its_oxygens_on_Hf": 0.4}}, "Si_O_Si_bridges": 44, "oxygens_on_one_Si": 8, "O_O_bonds": 0}, "structure_from_the_learned_potentials": {"cell_angstrom": [10.5, 10.5, 29.0], "elements": "O Si Si O O O Si O O O O Si O Si Si O Si Si O O O Si Si O O O O O O O O O Si O O O Si Si O O O Si O O O O Si O Si O Si O O O O Si O O Si Si O O Si Si O O Si O Si O O O Hf O O Hf O O Hf O O O Hf Hf Hf O O Hf O O Hf O O Hf O O O Hf O O O O O O Hf Hf O O O O O O O O O O O Hf Hf O O O O O O Hf Hf O O Hf O O Hf Hf Hf O O O O Hf O Hf Hf Hf O O O O O O O B Ge Ge O O O B O O Ge O Ge O Ge O Ge", "tags": "11011110011110101111101110110111100101000000001100000110011111001001000012212211222112212211122211111112211121121222122111212212221122222111122111111111111111111111111", "positions_angstrom": [[1.708, 2.713, 9.591], [1.7, 8.062, 9.42], [0.545, 3.571, 8.826], [8.9, 3.19, 11.677], [10.171, 4.426, 9.843], [8.047, 1.227, 12.834], [4.028, 4.439, 12.681], [4.433, 6.752, 5.239], [5.133, 9.379, 5.735], [7.663, 9.448, 10.0], [4.845, 5.441, 9.44], [8.793, 4.451, 10.719], [0.137, 1.462, 12.855], [8.955, 9.348, 6.875], [7.348, 8.609, 11.359], [5.259, 4.156, 5.295], [9.598, 7.034, 10.968], [0.458, 0.02, 13.588], [1.743, 5.477, 15.736], [4.382, 2.07, 9.375], [7.624, 0.094, 15.204], [8.358, 6.497, 8.129], [2.65, 10.002, 11.599], [5.23, 1.148, 13.866], [3.632, 3.589, 11.33], [4.256, 7.725, 7.676], [8.768, 6.728, 9.624], [9.229, 5.661, 11.748], [6.817, 6.023, 8.053], [5.28, 3.818, 13.538], [8.807, 8.135, 11.827], [6.895, 9.573, 12.725], [5.656, 1.036, 9.303], [9.848, 2.943, 7.852], [9.446, 10.3, 8.089], [1.396, 9.709, 12.554], [4.066, 5.213, 5.673], [3.12, 2.398, 10.384], [5.896, 3.523, 7.705], [5.955, 1.586, 5.78], [10.474, 4.151, 5.562], [6.244, 3.152, 6.159], [1.408, 8.662, 7.912], [2.59, 8.597, 5.672], [10.284, 9.016, 5.95], [8.441, 7.936, 7.449], [8.083, 10.391, 13.724], [9.472, 0.85, 10.546], [6.064, 0.06, 6.393], [7.864, 3.404, 5.973], [1.165, 8.214, 6.379], [2.559, 4.74, 5.225], [1.379, 4.453, 7.728], [7.286, 1.347, 9.14], [2.827, 1.084, 11.299], [1.242, 4.994, 6.177], [0.971, 6.608, 6.208], [2.545, 6.681, 9.296], [9.317, 1.696, 11.941], [8.491, 0.252, 9.394], [5.59, 0.403, 10.824], [7.342, 4.359, 9.909], [9.262, 3.897, 6.637], [3.867, 6.323, 8.466], [2.515, 9.213, 10.201], [5.434, 0.229, 7.893], [4.122, 8.143, 6.078], [0.496, 7.624, 10.436], [6.134, 4.733, 8.766], [9.126, 5.378, 7.279], [7.634, 10.082, 6.236], [3.843, 5.244, 7.272], [5.54, 10.129, 19.663], [5.512, 7.673, 21.958], [5.511, 10.396, 21.765], [0.536, 2.214, 17.915], [9.012, 7.672, 21.957], [7.264, 5.186, 23.719], [6.536, 9.571, 16.476], [8.986, 1.522, 18.025], [9.014, 10.396, 21.765], [0.261, 2.746, 23.769], [9.012, 3.893, 23.346], [9.04, 5.036, 19.686], [6.947, 2.237, 17.949], [3.761, 5.187, 23.72], [9.01, 2.422, 21.957], [0.396, 7.432, 18.369], [3.761, 7.995, 23.772], [7.261, 2.745, 23.775], [8.866, 10.348, 19.467], [0.334, 1.054, 19.981], [9.039, 6.461, 18.246], [9.013, 9.142, 23.348], [0.262, 7.995, 23.771], [0.263, 10.437, 23.722], [0.129, 9.014, 19.606], [2.002, 4.726, 19.706], [7.44, 3.863, 19.118], [6.817, 7.454, 16.299], [7.304, 6.193, 20.185], [7.236, 8.963, 20.038], [2.188, 8.661, 17.991], [0.261, 5.187, 23.72], [2.013, 3.892, 23.346], [7.196, 7.46, 18.506], [3.757, 6.178, 20.176], [5.065, 2.93, 18.657], [7.262, 10.435, 23.722], [3.746, 1.218, 19.922], [4.068, 7.088, 16.606], [9.014, 5.146, 21.762], [2.042, 6.154, 18.307], [2.013, 10.395, 21.765], [5.512, 5.147, 21.763], [5.512, 2.422, 21.959], [7.201, 1.077, 20.002], [5.512, 3.893, 23.346], [7.261, 6.558, 22.246], [5.472, 8.657, 18.205], [8.14, 9.27, 17.826], [0.284, 6.183, 20.177], [2.013, 2.421, 21.957], [5.242, 9.048, 15.049], [3.762, 2.746, 23.772], [3.762, 1.306, 22.248], [5.54, 4.704, 19.728], [7.262, 7.994, 23.773], [2.011, 5.146, 21.763], [2.012, 9.142, 23.347], [0.108, 3.854, 19.11], [5.886, 0.533, 17.777], [0.261, 6.557, 22.245], [5.513, 9.143, 23.348], [0.26, 1.307, 22.246], [2.011, 7.673, 21.955], [3.762, 10.436, 23.723], [3.712, 9.112, 19.928], [3.704, 2.925, 15.72], [1.915, 10.149, 19.564], [2.098, 8.423, 15.162], [7.261, 1.307, 22.248], [3.761, 6.558, 22.245], [3.815, 7.441, 18.582], [2.627, 4.199, 13.54], [1.432, 0.388, 17.632], [6.187, 7.496, 11.263], [3.746, 3.699, 20.312], [6.482, 2.707, 16.04], [6.346, 6.867, 13.538], [9.533, 9.727, 13.657], [3.751, 2.596, 19.337], [5.452, 7.291, 15.065], [5.306, 0.083, 12.529], [2.452, 2.895, 18.631], [0.965, 2.994, 16.123], [1.005, 0.232, 15.078], [5.707, 6.682, 12.34], [4.016, 6.44, 14.309], [10.44, 8.463, 16.741], [2.765, 6.855, 15.445], [4.711, 5.794, 12.04], [1.29, 9.498, 16.357], [5.557, 6.11, 18.38], [2.245, 3.836, 15.253], [3.97, 9.499, 12.429], [5.22, 2.672, 14.844]]}, "structure_after_r2SCAN": {"cell_angstrom": [10.5, 10.5, 29.0], "elements": "O Si Si O O O Si O O O O Si O Si Si O Si Si O O O Si Si O O O O O O O O O Si O O O Si Si O O O Si O O O O Si O Si O Si O O O O Si O O Si Si O O Si Si O O Si O Si O O O Hf O O Hf O O Hf O O O Hf Hf Hf O O Hf O O Hf O O Hf O O O Hf O O O O O O Hf Hf O O O O O O O O O O O Hf Hf O O O O O O Hf Hf O O Hf O O Hf Hf Hf O O O O Hf O Hf Hf Hf O O O O O O O B Ge Ge O O O B O O Ge O Ge O Ge O Ge", "tags": "11011110011110101111101110110111100101000000001100000110011111001001000012212211222112212211122211111112211121121222122111212212221122222111122111111111111111111111111", "positions_angstrom": [[1.682, 2.67, 9.558], [1.689, 8.057, 9.41], [0.545, 3.571, 8.826], [8.833, 3.214, 11.678], [10.172, 4.411, 9.854], [7.945, 1.235, 12.796], [3.927, 4.463, 12.606], [4.433, 6.752, 5.239], [5.133, 9.379, 5.735], [7.634, 9.449, 9.953], [4.844, 5.44, 9.427], [8.786, 4.474, 10.718], [0.045, 1.494, 12.833], [8.955, 9.348, 6.875], [7.3, 8.605, 11.302], [5.259, 4.156, 5.295], [9.584, 7.048, 10.964], [0.358, 0.036, 13.516], [1.521, 5.455, 15.525], [4.357, 2.05, 9.351], [7.451, 0.057, 15.133], [8.358, 6.497, 8.129], [2.584, 10.008, 11.562], [5.066, 1.155, 13.789], [3.586, 3.599, 11.254], [4.256, 7.725, 7.676], [8.763, 6.702, 9.625], [9.256, 5.673, 11.75], [6.817, 6.023, 8.053], [5.16, 3.854, 13.497], [8.754, 8.142, 11.79], [6.827, 9.554, 12.67], [5.635, 1.027, 9.301], [9.848, 2.943, 7.852], [9.446, 10.3, 8.089], [1.293, 9.741, 12.471], [4.066, 5.213, 5.673], [3.092, 2.382, 10.348], [5.896, 3.523, 7.705], [5.955, 1.586, 5.78], [10.474, 4.151, 5.562], [6.244, 3.152, 6.159], [1.408, 8.662, 7.912], [2.59, 8.597, 5.672], [10.284, 9.016, 5.95], [8.441, 7.936, 7.449], [7.98, 10.392, 13.674], [9.42, 0.865, 10.539], [6.064, 0.06, 6.393], [7.864, 3.404, 5.973], [1.165, 8.214, 6.379], [2.559, 4.74, 5.225], [1.379, 4.453, 7.728], [7.262, 1.357, 9.132], [2.805, 1.088, 11.294], [1.242, 4.994, 6.177], [0.971, 6.608, 6.208], [2.542, 6.682, 9.294], [9.225, 1.716, 11.924], [8.466, 0.259, 9.374], [5.554, 0.377, 10.806], [7.335, 4.37, 9.91], [9.262, 3.897, 6.637], [3.867, 6.323, 8.466], [2.481, 9.237, 10.158], [5.434, 0.229, 7.893], [4.122, 8.143, 6.078], [0.479, 7.628, 10.422], [6.134, 4.733, 8.766], [9.126, 5.378, 7.279], [7.634, 10.082, 6.236], [3.843, 5.244, 7.272], [5.287, 9.99, 19.506], [5.248, 7.515, 21.797], [5.247, 10.238, 21.603], [0.304, 2.11, 17.733], [8.747, 7.514, 21.795], [6.999, 5.028, 23.558], [6.344, 9.476, 16.353], [8.758, 1.395, 17.884], [8.75, 10.238, 21.604], [-0.003, 2.588, 23.608], [8.748, 3.735, 23.185], [8.788, 4.904, 19.53], [6.727, 2.111, 17.842], [3.497, 5.029, 23.558], [8.746, 2.264, 21.795], [0.129, 7.299, 18.174], [3.497, 7.837, 23.61], [6.997, 2.587, 23.614], [8.634, 10.213, 19.321], [0.078, 0.902, 19.841], [8.786, 6.319, 18.073], [8.749, 8.984, 23.187], [-0.002, 7.837, 23.61], [-0.002, 10.279, 23.561], [-0.129, 8.864, 19.432], [1.75, 4.597, 19.543], [7.185, 3.731, 19.001], [6.596, 7.35, 16.164], [7.049, 6.059, 20.021], [6.976, 8.827, 19.879], [1.942, 8.528, 17.854], [-0.004, 5.029, 23.558], [1.748, 3.734, 23.185], [6.944, 7.318, 18.346], [3.492, 6.027, 20.001], [4.812, 2.782, 18.521], [6.997, 10.277, 23.56], [3.476, 1.073, 19.763], [3.856, 6.972, 16.428], [8.749, 4.988, 21.601], [1.785, 6.019, 18.13], [1.748, 10.237, 21.603], [5.248, 4.989, 21.602], [5.248, 2.264, 21.798], [6.948, 0.939, 19.852], [5.248, 3.735, 23.185], [6.997, 6.4, 22.085], [5.228, 8.533, 18.042], [7.929, 9.129, 17.687], [0.028, 6.051, 20.003], [1.748, 2.263, 21.796], [5.086, 8.993, 14.889], [3.498, 2.588, 23.611], [3.497, 1.148, 22.086], [5.265, 4.563, 19.574], [6.998, 7.836, 23.612], [1.747, 4.988, 21.602], [1.748, 8.984, 23.186], [-0.151, 3.722, 18.94], [5.66, 0.413, 17.632], [-0.003, 6.399, 22.084], [5.248, 8.985, 23.187], [-0.004, 1.149, 22.085], [1.747, 7.515, 21.794], [3.498, 10.278, 23.562], [3.47, 8.952, 19.784], [3.514, 2.925, 15.61], [1.67, 10.003, 19.432], [1.942, 8.414, 15.034], [6.997, 1.149, 22.087], [3.497, 6.4, 22.084], [3.572, 7.305, 18.415], [2.5, 4.179, 13.41], [1.212, 0.278, 17.522], [6.145, 7.489, 11.173], [3.478, 3.552, 20.174], [6.298, 2.666, 15.956], [6.231, 6.842, 13.44], [9.435, 9.744, 13.604], [3.492, 2.456, 19.189], [5.26, 7.23, 14.911], [5.218, 0.043, 12.503], [2.196, 2.762, 18.479], [0.769, 2.953, 15.968], [0.892, 0.222, 15.008], [5.63, 6.664, 12.228], [3.804, 6.477, 14.082], [10.23, 8.375, 16.551], [2.562, 6.819, 15.248], [4.636, 5.785, 11.92], [1.087, 9.422, 16.234], [5.302, 5.972, 18.224], [2.05, 3.805, 15.108], [3.888, 9.457, 12.372], [5.043, 2.668, 14.764]]}, "run_times": ["melt and quench of 2 cells with the learned potential PET-MAD, 64 runs (167 atoms): 2,628 to 5,734 s each on 4 vCPUs (AMD EPYC, Intel Xeon).", "r²SCAN relaxation, 127 runs (167 atoms): 89 to 947 s each on 16 vCPUs (AMD EPYC, Intel Xeon).", "HSE06 single point, 4 runs (167 atoms): 550 to 1,149 s each on 16 vCPUs (AMD EPYC, Intel Xeon)."]}